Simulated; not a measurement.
{"formula": "CaCu2O4", "space_group": "I4_1/a", "property": "point defect", "of": {"defect": "Ca on Cu's site"}, "method": {"name": "r²SCAN supercell at one k-point, searched from several starting structures in PBEsol, corrected for its size, and set against HSE06's band edges", "program": "VASP 6.6.1, with our DFT code for the band edges and the permittivity, and pydefect 0.10.1 for the correction", "known_error": "This sort of defect wasn't checked systematically, but donors' levels deeper than 0.1 eV were 0.4 eV from measured ones on average, and anion vacancies' 0.6 eV; formation energies were 0.5 eV off for Schottky and Frenkel pairs, nearly all in halides, and a like calculation of neutral oxygen vacancies was 0.8 eV off."}, "notes": ["Charges from +1 to −1 were calculated, in a supercell of 84 atoms whose images lie 10.2 Å apart. There, at one mean-value k-point, away from Γ, VASP relaxed nine defect structures with PBEsol, and then, with r²SCAN, the best at each charge that the defect held. A relaxation stops, often at its first step in the second functional, once it is predicted to gain under 4 meV more in the first or 8 meV in the second, and that gain is counted. One that runs out of steps may have up to 50 meV left. The size correction (after Kumagai and Oba) uses a static permittivity of 10.1 to 14.5 by axis.", "Only the nearest neighbours are listed, so longer bonds may be left out.", "The remaining notes are on the crystal's structure and ground state.", "In our tests on oxides and fluorides of Cu or Ag that is beyond divalent, the gap in r²SCAN was typically 45 to 65% narrower than HSE06's, which may itself be too wide."], "caution": "Some of these results are doubtful; see the notes after them.", "structure": {"origin_choice": 2, "cell": {"a": 5.706, "c": 9.391}, "sites": [["Ca", "4a", 0, 0.25, 0.125], ["Cu", "8d", 0, 0, 0.5], ["O", "16f", 0.1423, 0.0246, 0.3257]], "relaxed_in": "r²SCAN", "starting_structure": "a calculated one from the Materials Project"}, "values": {"host_band_gap_eV": 2.27, "stable_charges": [0, -1], "further_charges_may_be_stable": true, "transition_levels": [{"charges": "0/-1", "above_valence_band_eV": null, "below_conduction_band_eV": null}], "formation_energy_with_fermi_level_at_valence_band_top_eV": {"0": null, "-1": 4.35}, "formation_energy_with_fermi_level_in_mid_gap_eV": null, "growth_for_these_energies": {"chemical_potentials_from_elements_at_0_K_eV": {"Ca": -5.58, "Cu": -0.7}, "in_equilibrium_with": ["solid CaCu₃O₄ from the Materials Project", "solid Ca₂CuO₃ from the Materials Project"]}, "unpaired_electrons": {"0": 1, "-1": 0}}, "ground_state": {"method": "r²SCAN", "program": "our DFT code", "energy_above_hull_meV_per_atom": 0, "magnetic_order": "none"}, "notes_on_the_results": {"notes": ["Aligned by the mean electrostatic potential, HSE06's valence-band top lies 0.99 eV below r²SCAN's, and its conduction-band bottom 0.36 eV above r²SCAN's, whose gap is 0.91 eV with the supercell's settings. Unless it is said below, a deep level stays put while those edges move, so its depth changes by that edge's shift.", "It isn't clear whether one of its orbitals shifts with a band edge from r²SCAN to HSE06, which leaves its acceptor level (between 0.74 and 1.43 eV above the valence-band top) unsettled.", "At a charge of −1, it has 6 O at 2.17 to 2.60 Å, where Cu had 4 O at 1.83 Å. At a charge of 0, with one unpaired electron and 61% of the atoms' spin on four O, it has 6 O at 2.18 to 2.58 Å, where Cu had 4 O at 1.83 Å.", "By these energies the crystal can't form from O₂ at 1000 K and 1 bar (−1.10 eV for O), so the growth that needs the least of that gas is taken, whether or not it is the best.", "At a charge of −1 the defect can capture a hole from the valence-band top, which frees 1.43 eV. Its luminescence isn't settled, since its level (0/−1) turns on whether one of its orbitals moves with a band edge, which is in doubt, so these numbers are only for information. The atoms then move, by 0.7 amu^½ Å in mass-weighted distance, and give 0.12 eV to phonons, so the emission peaks at 1.31 eV. Of that relaxation, 0.07 eV is the correction for the cell's size, mostly for the ions' polarisation beyond it. The motion and its forces are only those within the cell. They relax too little within the cell for the phonons' energy to be told from noise, but by a classical estimate the band is 0.18 eV wide at half its height at 300 K. As it came, that energy is 43 meV, for a Huang–Rhys factor of 2.7, which is only for information. The two states' parabolas cross 3.6 eV up, which is the classical barrier to capture without light. Any error in HSE06's gap passes into these energies.", "These further numbers aren't settled. A state at a charge of +1 isn't counted, since a carrier is too loosely held for this method to be trusted on its energy. If it is counted, then by r²SCAN's own states, at +1, 0 and −1, (+1/0) lies 0.02 eV above the valence-band top. A carrier in a wide orbital is counted from its band edge there, and moves with it from r²SCAN to HSE06. The energy of so spread a hole depends on the cell. At its one k-point, the perfect crystal's highest filled level lies 0.04 eV below the valence-band top.", "These numbers aren't settled, and are only for information. With the Fermi level at the valence-band top, the formation energy came out at 2.92 eV at a charge of 0. Counted from the valence-band top, the runs put the level (0/−1) at 1.43 eV. In mid-gap the formation energy came out at 2.92 eV.", "The remaining notes are on the crystal's structure and ground state.", "Learned potentials relaxed some other structures of this formula and put them higher, and DFT didn't calculate them, so one may still be lower."]}, "run_times": {"this_property": ["Our DFT code, r²SCAN single point (14 atoms, 4×4×4 k-mesh): 4 s on 4 vCPUs (AMD EPYC 9R45).", "Our DFT code, HSE06 single point with band energies (14 atoms, 5×5×5 k-mesh, bands at 2 k-points): 71 s on 16 vCPUs (AMD EPYC).", "Our DFT code, r²SCAN single point with band energies (14 atoms, 5×5×5 k-mesh, bands at 4 k-points): 27 s on 4 vCPUs (AMD EPYC 7571).", "Our DFT code, r²SCAN DFPT Γ-point phonons, permittivity and Born charges with their ground state (14 atoms, 144 k-points, further k-points of its own for the field's response): 92 s on 16 vCPUs (AMD EPYC).", "pydefect, finite-size charge corrections, 20 runs: 2 to 4 s each on 4 vCPUs, summing to 50 s.", "Its runs, timed or not, include those on the perfect crystal, and any on an element, but not those behind its hull of competing phases."]}}